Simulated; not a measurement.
{"formula": "C2H2Cl2N2PbS2", "space_group": "P2_12_12_1", "property": "band gap under pressure", "method": {"name": "r²SCAN+rVV10, from cells of slightly less and more volume with the shape and atoms relaxed, at 0 K", "program": "dft", "known_error": "In our tests of r²SCAN on nine mostly stiff crystals without moments, the gap's dE/d ln V was on average 1.0 eV from the measured one and its dE/dP 7 meV per GPa, though a soft crystal's error per GPa can be many times that."}, "notes": ["Its molecules, chains or layers are only weakly bound to one another, so the modulus, and any slope per GPa, is rough.", "The slopes leave out spin–orbit coupling, which can change them.", "The remaining notes are on the crystal's structure and ground state.", "Without spin–orbit coupling, the gap in r²SCAN+rVV10 of a halide of Tl or Pb is typically about 10% too narrow.", "With spin–orbit coupling a gap in r²SCAN+rVV10 is usually too narrow, so it needn't be nearer the real one than the gap without."], "caution": "Some of these results are doubtful; see the notes after them.", "values": {"gap_slope_with_pressure_meV_per_GPa": -153, "gap_slope_with_log_volume_eV": 2.92, "least_direct_gap_slope_with_log_volume_eV": null, "hydrostatic_bulk_modulus_GPa": 19.2}, "structure": {"cell": {"a": 4.069, "b": 8.346, "c": 21.941}, "sites": [["Pb", "4a", 0.0486, 0.0411, 0.4507], ["C", "4a", 0.0806, 0.1306, 0.2333], ["C", "4a", 0.186, 0.8206, 0.6328], ["N", "4a", 0.1931, -0.001, 0.2101], ["N", "4a", 0.1747, 0.9711, 0.6547], ["H", "4a", -0.0354, 0.137, 0.2776], ["H", "4a", 0.0922, 0.0683, 0.6308], ["S", "4a", 0.0618, 0.7601, 0.5634], ["S", "4a", 0.1329, 0.298, 0.1885], ["Cl", "4a", 0.0521, 0.3569, 0.6357], ["Cl", "4a", 0.0626, 0.3856, 0.4595]], "relaxed_in": "r²SCAN+rVV10", "starting_structure": "a measured one from the Crystallography Open Database"}, "ground_state": {"method": "r²SCAN+rVV10", "program": "dft", "energy_above_hull_meV_per_atom": 212, "band_gap_eV": 3.01, "band_gap_with_spin_orbit_eV": 2.83, "magnetic_order": "none"}, "notes_on_the_results": {"notes": ["With 2% less and more volume (steps of 0.02 in ln V), and the shape and atoms relaxed, the pressure changes by +0.41 and −0.35 GPa, which is a bulk modulus of 19.2 GPa. Each 1% of volume changes a by 0.32%, b by 0.27% and c by 0.41%.", "The r²SCAN+rVV10 gap changes by −61 meV when squeezed and by +56 meV when stretched, so dE/d ln V is 2.92 eV and dE/dP is −152.6 meV per GPa.", "The least direct gap changes by −56 meV when squeezed and by +24 meV when stretched. Those make no single slope. The squeezed side alone gives a dE/d ln V of 2.78 eV and the stretched side 1.18, and neither counts as a result."]}, "run_times": {"this_property": ["r²SCAN+rVV10 relaxation in a fixed cell, 6 runs (44 atoms, 64 k-points): from 41 s (2 steps) to 2.1 min (9 steps) on 16 vCPUs (AMD EPYC), summing to 8.8 min.", "r²SCAN+rVV10 single point with band energies, 3 runs (44 atoms, bands at 37 k-points): from 25 s to 28 s (both of those: 16 k-points) on 16 vCPUs (AMD EPYC), summing to 78 s.", "Together these used 2.7 vCPU-hours."]}}